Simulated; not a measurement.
{"formula": "UNi4Sn", "space_group": "F-43m", "property": "surface energy and work function", "of": {"face": "(1 1 1)", "terminations": ["3 Ni, with U at 1.52 Å beneath it as cut", "Sn, with Ni at 0.50 Å beneath it as cut"]}, "method": {"name": "r²SCAN on a slab", "program": "dft", "known_error": "In our r²SCAN tests on four faces of Fe and Ni, work functions were 0.25 to 1.0 eV too low, and Fe's mean surface energy matched measurement; other magnets' are untested."}, "notes": ["The slab was started in the crystal's magnetic order, and no other was tried at the face.", "Its f electrons can settle in other orbitals than the crystal's, which isn't checked directly. In our tests that moved a metal's surface energy by about 0.1 J/m², and made an oxide's far too high.", "The surface stress is rough: in our test on one face of a metal, it went from 0.8 to 1.9 N/m with the mesh and the thickness.", "The moments are sizes, for each element's outermost atoms, however deep those lie. Each is within a sphere whose radius is about 0.4 of its atom's shortest bond, so a change in that bond at the face changes the value by that alone.", "The cut breaks 28.2 Ni–Sn (2.90 to 2.91 Å), 14.1 Ni–Ni (2.46 Å), 14.1 U–Ni (2.90 to 2.92 Å) and 4.7 U–Sn (3.04 Å) bonds per nm², for the two new faces together.", "The slab's two sides differ, so its energy and stress are their means, and any pair of numbers is in the order of the terminations.", "The slab is bare and stoichiometric. A learned potential (PET-OMat) chose its cut and starting positions, from which r²SCAN relaxed it, with its middle held. A reconstruction may have been missed, and no other thickness was tried.", "The values leave out spin–orbit coupling.", "The remaining notes are on the crystal's structure and ground state.", "A partly filled 5f shell has several states in r²SCAN, and a calculation can end in one that is up to 0.1 eV per atom above the lowest, with another gap and another ranking of the magnetic orders. In our tests, r²SCAN's volumes for metals with moments on uranium ran from 4% too small to 7% too large.", "DFT can miss strong correlation in the 5f bands of uranium, so the real states at the Fermi level may be quite different.", "r²SCAN can give a metal moments that are too large, or that the real one lacks, and can choose the wrong order."], "caution": "The crystal's structure or ground state is in some doubt; see the notes after the results.", "structure": {"cell": {"a": 7.012}, "sites": [["U", "4a", 0, 0, 0], ["Ni", "16e", 0.6241, 0.6241, 0.6241], ["Sn", "4c", 0.25, 0.25, 0.25]], "relaxed_in": "r²SCAN", "starting_structure": "a calculated one from the Materials Project", "slab": {"atoms": 36, "thickness_A": 12.1, "surface_cell": {"a": 4.95, "b": 8.61, "gamma": 90.0}}}, "values": {"mean_surface_energy_J_per_m2": 1.56, "work_function_eV": [4.85, 4.5], "mean_tensile_surface_stress_averaged_over_directions_N_per_m": 1.7, "outer_atoms_move_out_from_slab_middle_A": [{"Ni": -0.19}, {"Sn": 0.08}], "moment_within_spheres_of_topmost_atoms_μB": [{"U": 1.68}, {"U": 1.89}], "their_moment_within_spheres_in_the_crystal_μB": [{"U": 1.72}, {"U": 1.72}]}, "ground_state": {"method": "r²SCAN", "program": "dft", "energy_above_hull_meV_per_atom": 31, "magnetic_order": "antiferromagnetic", "kind_of_order_is_decided_in_this_method": false}, "notes_on_the_results": {"notes": ["The remaining notes are on the crystal's structure and ground state.", "The ground state's moments on uranium are the spins alone, without the orbital moments that spin–orbit coupling brings. The real moments on uranium, and their order, may be quite different, and in many such metals they vanish.", "The magnetic order is undecided, since the lowest states are too close to rank with confidence.", "In its magnetic order, a distortion strains the crystal by up to 0.4%, which is averaged out in the structure that is given."]}, "run_times": {"this_property": ["The learned potential PET-OMat, first guess at the structure, which DFT may not use (12 atoms): 10 s on 4 vCPUs (AMD EPYC).", "The learned potential PET-OMat, screening and relaxations of candidate slabs, 3 runs (at most 96 atoms): from 98 s (1 face) to 5.0 min (7 faces) on 16 vCPUs (AMD EPYC), summing to 8.3 min.", "r²SCAN relaxation in a fixed cell, 5 runs (spin-polarised, cell with vacuum): from 3.7 min (48 atoms, 36 k-points, 5 steps) to 11 min (36 atoms, 48 k-points, 7 steps) on 16 vCPUs (AMD EPYC), summing to 35 min.", "r²SCAN single point, 8 runs (spin-polarised): from 65 s (12 atoms, 1,232 k-points) to 5.8 min (36 atoms, 88 k-points, cell with vacuum) on 16 vCPUs (AMD EPYC), summing to 26 min.", "Together these used 19 vCPU-hours.", "These runs were for 5 cuts of its faces together."]}}